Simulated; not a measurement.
{"property": "migration barrier of a dopant or an impurity", "host": "MgO", "host_structure": "rock-salt", "guest": "Au", "defect": "interstitial Au", "charge": 1, "unpaired_electrons": 0, "choice_of_charge": "A rough first look in r²SCAN tried the charges +3, +1 and −1. This one was taken as the lowest of those over part of the gap. It needn't be the stable one at a given Fermi level.", "definition": "The highest point of the lowest path that was found on which the guest can travel without end in at least one direction, counted from the defect's lowest form (a form is a relaxed local minimum), at a fixed charge and spin. As for diffusion in equilibrium, the path needn't pass through that form, though a guest that starts there has to get out of it first. The guest may take a host atom's site while that atom stays beside it (within 3.3 Å for the lowest form, unless the path has a lower one, and about 4.7 Å on the way, or 0.3 Å more in the larger cell). It leaves out the energy to form the defect, and any trapping at others.", "method": "Plane-wave PAW DFT in our DFT code, on the host's r²SCAN lattice, with the supercell fixed and all atoms free. Forms were relaxed from many starts and joined by climbing-image elastic bands, in r²SCAN at 420 eV, in 128 sites with one mean-value k-point. The search then went on from its low forms and hops in 250 sites with the Γ point. In all it took 58 relaxations and 36 bands in r²SCAN. r²SCAN's barrier is from single points on the deciding structures, at 520 eV with one mean-value k-point. HSE06's adds to each of those the change from r²SCAN to HSE06 in the 128-site cell, where both relaxed the forms and the bands. HSE06 had no search of its own. The barrier has no spin polarisation. Single points at 420 eV, with the searches' k-points, then tested the lowest form and the highest saddle against r²SCAN's triplet and, if that lay under 2.5 eV above, against a start with opposite spins. Warnings about magnetism can come from those. A charged cell has a uniform background, and no correction, which would nearly cancel in a barrier. There is no zero-point, thermal, spin–orbit or added dispersion term.", "known_errors": "Against measured barriers of interstitials, r²SCAN missed 13 in covalent semiconductors, mostly silicon, by 0.11 eV on average (at worst 0.75 too low); 5 of H, Li and He in TiO₂, SnO₂ and In₂O₃ by 0.42 eV on average (at worst 1.15 too low); and 10 loosely measured ones, most in nitrides, by 0.43 eV on average (at worst 1.15 too low). HSE06 did about as well. None was of a halogen or in HfO₂, ZrO₂ or Al₂O₃, and a measured barrier can include trapping or be along a harder direction. The search can miss a lower form or path. A second one, with other random starts and twice the effort, moved 3 of 97 barriers by over 0.1 eV. VASP, on the same structures, came within 0.02 eV of 18 r²SCAN barriers of closed-shell defects in hosts with a gap, on average, and 0.11 at worst.", "migration_barrier_eV": {"r2SCAN": 0.41, "HSE06": 0.38}, "r2SCAN_barrier_is_for_travel": "in all three dimensions", "directions": {"about": "These are r²SCAN's as relaxed, and those by extent count from form A. Directions and planes are in the conventional cell, and stand for their equivalents, which together may span more dimensions than one path does. All but the lowest had a lighter search, and so are upper bounds.", "r2SCAN_barriers_by_extent_of_travel_eV": {"in all three dimensions": 0.41}}, "path": {"about": "Structures and energies here are r²SCAN's as relaxed, before the final single points, and energies count from form A. A letter stands for all of a form's copies by symmetry, and a hop may be taken either way. Up to five of the lowest forms are listed, with those on the path. Other atoms than those named may lie well off their sites.", "forms": {"A": {"r2SCAN_energy_eV": 0.0, "is": "Au between the sites. Nearest to the guest are 2 O at 1.95 Å and 2 Mg at 2.23 Å."}}, "hops": [{"hop": 1, "between": ["A", "A"], "largest_moves": "Au by 1.2 Å", "r2SCAN_energies_along_it_eV": [0.0, 0.12, 0.41, 0.12, 0.0], "is_the_highest": true}, {"hop": 2, "between": ["A", "A"], "largest_moves": "Mg by 0.5 Å, Mg by 0.5 Å and Au by 0.5 Å", "r2SCAN_energies_along_it_eV": [0.0, 0.02, 0.04, 0.02, 0.0]}], "a_sequence_of_hops_that_repeats": [1, 2], "at_the_highest_saddle": "Nearest to the guest are 3 O at 1.98 to 2.15 Å, 3 Mg at 2.24 to 2.35 Å and 1 O at 2.46 Å."}, "r2SCAN_as_relaxed_by_sites_in_the_supercell_eV": {"128": 0.4, "250": 0.41, "128, for the larger cell's form and saddle": 0.43}, "structures": {"about": "The cells are the host's r²SCAN ones. The atoms are those within 4.5 Å of the guest, in Å from it, as r²SCAN relaxed them. The saddle needn't lie beside the lowest form.", "space_group": "Fm-3m (225)", "conventional_cell_ang": [[4.204, 0.0, 0.0], [0.0, 4.204, 0.0], [0.0, 0.0, 4.204]], "supercell_ang": [[0.0, 10.511, 10.511], [10.511, 0.0, 10.511], [10.511, 10.511, 0.0]], "lowest_form": ["Au 0.00 0.00 0.00", "O 0.23 1.36 -1.37", "O 0.23 -1.37 1.36", "Mg 0.51 1.54 1.54", "Mg 0.49 -1.54 -1.54", "O -1.93 1.11 1.12", "O -1.92 -1.13 -1.13", "Mg -1.97 1.13 -1.14", "Mg -1.97 -1.15 1.13", "Mg 2.35 1.08 -1.10", "Mg 2.35 -1.10 1.09", "O 2.39 1.12 1.12", "O 2.38 -1.13 -1.13", "Mg 0.23 3.28 -1.09", "Mg 0.23 -1.09 3.28", "Mg 0.23 1.08 -3.29", "Mg 0.23 -3.29 1.08", "O 0.25 3.31 1.07", "O 0.25 1.07 3.31", "O 0.25 -1.09 -3.32", "O 0.25 -3.32 -1.08", "Mg -1.89 3.18 1.05", "Mg -1.89 1.05 3.19", "O -1.89 3.19 -1.06", "O -1.89 -1.06 3.19", "O -1.89 1.05 -3.20", "O -1.89 -3.20 1.05", "Mg -1.89 -1.07 -3.20", "Mg -1.89 -3.20 -1.06", "O 2.35 3.18 -1.05", "O 2.35 -1.05 3.18", "O 2.35 1.04 -3.19", "O 2.35 -3.20 1.04", "Mg 2.43 3.25 1.03", "Mg 2.43 1.03 3.25", "Mg 2.42 -1.05 -3.26", "Mg 2.42 -3.26 -1.05", "O -3.98 1.05 -1.06", "O -3.98 -1.07 1.05", "Mg -3.98 1.06 1.06", "Mg -3.98 -1.07 -1.07"], "highest_saddle": ["Au 0.00 0.00 0.00", "O 1.51 -0.90 0.90", "O -1.15 1.69 0.66", "O -1.15 -0.66 -1.69", "Mg -1.54 -1.15 1.15", "Mg 1.37 1.76 0.76", "Mg 1.37 -0.76 -1.76", "O 1.19 1.53 -1.53", "Mg -1.09 1.60 -1.60", "O -1.01 -0.66 2.87", "O -1.01 -2.87 0.66", "Mg 1.17 -2.81 0.65", "Mg 1.17 -0.65 2.81", "Mg -0.99 -2.73 -1.49", "Mg -0.99 1.49 2.73", "O 1.14 -2.73 -1.49", "O 1.14 1.49 2.73", "O -3.24 -0.64 0.64", "Mg 3.38 -0.65 0.65", "Mg -3.14 -0.63 -1.50", "Mg -3.14 1.50 0.63", "O 3.30 -0.64 -1.50", "O 3.30 1.50 0.64", "O -3.12 1.49 -1.49", "Mg -1.00 -0.63 -3.65", "Mg -1.00 3.66 0.63", "O 1.15 3.66 0.63", "O 1.15 -0.63 -3.66", "Mg 3.27 1.49 -1.49", "O -0.98 1.50 -3.61", "O -0.98 3.61 -1.50", "Mg 1.13 1.50 -3.61", "Mg 1.13 3.61 -1.50", "O 1.12 -2.79 2.79", "Mg -0.93 -2.87 2.87", "Mg -3.23 -0.58 2.88", "Mg -3.23 -2.88 0.58", "O 3.30 -2.79 0.63", "O 3.30 -0.63 2.79", "O -3.11 1.46 2.75", "O -3.11 -2.75 -1.46"]}, "warnings_in_any_run_including_those_set_aside": {"cutoff_below_recommended": "The cutoff of 420 eV is below the recommended 500 eV.", "neb_end_point": "The first end point is at least 0.016 eV higher than another geometry on the same side of the energy maximum, so the barrier from this end point is underestimated."}, "run_times": ["a first look at one charge, with several r²SCAN relaxations side by side, in our DFT code (129 atoms): 459 s on 16 vCPUs (AMD EPYC).", "a stretch of the search, which is many r²SCAN relaxations and elastic bands, in our DFT code, 2 runs (129 to 251 atoms): 498 to 4,002 s each on 16 vCPUs (AMD EPYC).", "r²SCAN single point, in our DFT code, 2 runs (129 atoms): 28 to 32 s each on 16 vCPUs (AMD EPYC).", "r²SCAN single point, at the higher cutoff and on the finer mesh, in our DFT code, 2 runs (251 atoms): 64 to 68 s each on 16 vCPUs (AMD EPYC).", "relaxations in r²SCAN and then in HSE06, in our DFT code (129 atoms): 124 s on 16 vCPUs (AMD EPYC).", "elastic bands in r²SCAN and then in HSE06, with their ends' relaxations, in our DFT code (129 atoms): 437 s on 16 vCPUs (AMD EPYC).", "HSE06 single point, in our DFT code (129 atoms): 109 s on 16 vCPUs (AMD EPYC).", "r²SCAN single points that test a closed shell against spin-polarised states, in our DFT code, 3 runs (129 to 251 atoms): 80 to 138 s each on 16 vCPUs (AMD EPYC)."]}